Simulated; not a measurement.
{"formula": "SiO2", "space_group": "I-4", "property": "spin–orbit splittings at the band edges", "method": {"name": "r²SCAN with spin–orbit coupling", "program": "dft", "known_error": "In our tests on 11 semiconductors with no atom heavier than tellurium, r²SCAN's split-off energies were typically 5% under the measured ones (in Carrier and Wei, arXiv:cond-mat/0403409), while its gaps are usually too narrow, and its spin splittings have had only one test against measurement (Sakano et al., arXiv:1205.3005)."}, "notes": ["The bands, and so the gap, were made self-consistent with spin–orbit coupling, with no atom moved.", "The remaining notes are on the crystal's structure and ground state.", "The gap in r²SCAN is typically 20 to 30% too narrow, by our tests."], "caution": "The crystal's structure or ground state is in some doubt; see the notes after the results.", "values": {"r²SCAN_gap_without_the_coupling_eV": 6.46, "r²SCAN_gap_with_the_coupling_eV": 6.46, "valence_top_at": "Γ", "conduction_bottom_at": "Γ", "valence_spin_splitting_meV": 0, "valence_spin_splitting_coefficient_α_eV_Å": "under 0.05", "conduction_spin_splitting_meV": 0, "conduction_spin_splitting_coefficient_α_eV_Å": "under 0.05"}, "measured": ["Measured on SiO2 (amorphous, fused silica): band gap 9.0 eV (298 K).", "Measured on SiO2 (phase not stated): band gap 9.0 eV (indirect).", "Measured on SiO2 (P3221): optical gap 8.5 eV (the onset of absorption, not the exciton's peak, at 80 K, by optical absorption, on a single crystal)."], "structure": {"cell": {"a": 8.737, "c": 5.004}, "sites": [["Si", "8g", 0.1752, 0.1771, 0.017], ["O", "8g", 0.0037, 0.7964, 0.083], ["O", "8g", 0.2067, 0.7275, 0.715]], "relaxed_in": "r²SCAN", "starting_structure": "a calculated one from the Alexandria database"}, "ground_state": {"method": "r²SCAN", "program": "dft", "energy_above_hull_meV_per_atom": 12, "magnetic_order": "none"}, "notes_on_the_results": {"notes": ["Without the coupling, neither edge is a threefold level that lies clear of the other bands, so no split-off energy is given.", "Spins at the valence edge: the band's two branches lie within 1 meV of each other. Near Γ they have no splitting that is linear in k, or one with a coefficient under 0.05 eV Å. The fit gives about 0.011, which is too small to be resolved here.", "Spins at the conduction edge: the band's two branches lie within 1 meV of each other. Near Γ they have no splitting that is linear in k, or one with a coefficient under 0.05 eV Å.", "The remaining notes are on the crystal's structure and ground state.", "The crystal lies 12 meV per atom above another structure of this formula, a measured one (COD 9005017) in space group P3_221."]}, "run_times": {"this_property": ["r²SCAN+SOC single point with band energies (12 atoms, 45 k-points, with a search for the band edges over many further k-points): 14 s on 16 vCPUs (AMD EPYC)."]}}